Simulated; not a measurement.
{"formula": "SrAuGa", "space_group": "Imm2", "property": "orbital make-up of the electronic states", "method": {"name": "r²SCAN, with Löwdin's projections of the states", "program": "our DFT code", "known_error": "In our tests on 61 crystals, our DFT code and VASP agreed within 0.05 eV on a centre and 1 point on a share nine times in ten, but another choice of orbitals often changes a share by 10 to 60% of itself, and typically moves a centre by 0.1 eV, or by 0.3 for an early metal's d and 0.7 for a metal's p."}, "notes": ["Our DFT code projects the states on free atoms' orbitals, made orthogonal by Löwdin's method, and our own script averages over energy, so counts and shares are approximate.", "A shell's centre is the mean energy of the middle 80% of its filled states, over all its element's atoms, and its marks are the means around their 10% and 90% points. Its count includes its share of the bonds, so a formally empty shell has one too.", "Energies are from the Fermi level, and states are counted down to −12 eV, or −17 for Ga 4s and Ga 4p. A shell may have gaps between its marks, so its centre is a mean and needn't be a level. Weight in a distant band can pull a mark far out, and the centre too.", "Densities of states are of both spins, and are converged to about 5%, except beside narrow peaks and in dips. Those at the Fermi level are averaged over about 0.1 eV, so beside a steep edge they take in its tail.", "The rest of the states lies in shells that aren't named, such as most elements' outer s, or in no orbital, as between the atoms. Most metals' empty p shells aren't projected on, so their neighbours' counts and shares take in part of that weight.", "The empty d shell of Sr is projected on for the shares, and not for the counts.", "The d shell of Sr is wide enough to take in part of the neighbours' states, so its weight at the Fermi level can be too high.", "These states are calculated without spin–orbit coupling, which would split Au 5d."], "caution": "The crystal's structure or ground state is in some doubt; see the notes after the results.", "values": {"filled_shells": {"Au 5d": {"electrons_per_atom": 9.7, "centre_eV": -4.62, "lower_mark_eV": -5.2, "upper_mark_eV": -3.8}, "Ga 4s": {"electrons_per_atom": 1.5, "centre_eV": -5.99, "lower_mark_eV": -8.0, "upper_mark_eV": -1.9}, "Ga 4p": {"electrons_per_atom": 2.7, "centre_eV": -2.05, "lower_mark_eV": -5.3, "upper_mark_eV": -0.2}}, "states_at_the_fermi_level_per_eV_per_atom": 0.49, "mean_states_per_eV_per_atom_in_ranges_from_the_fermi_level": {"−1.5 to 0 eV": 0.47, "−0.3 to 0 eV": 0.7, "0 to 0.3 eV": 0.43, "0 to 1.5 eV": 0.39}, "shares_at_the_fermi_level_percent": {"Ga 4p": 54, "Sr 4d": 29, "Au 5d": 5, "Ga 4s": 3, "the rest": 9}, "states_at_the_fermi_level_per_eV_per_atom_of_its_element": {"Sr 4d": 0.43, "Au 5d": 0.08, "Ga 4s": 0.041, "Ga 4p": 0.8}}, "structure": {"cell": {"a": 4.601, "b": 7.833, "c": 7.952}, "sites": [["Sr", "2a", 0, 0, 0], ["Sr", "2b", 0, 0.5, 0.0883], ["Au", "4d", 0, 0.2166, 0.3837], ["Ga", "4d", 0, 0.3178, 0.7148]], "relaxed_in": "r²SCAN", "starting_structure": "a calculated one from the Open Quantum Materials Database"}, "ground_state": {"method": "r²SCAN", "program": "our DFT code", "energy_above_hull_meV_per_atom": 0, "magnetic_order": "none"}, "notes_on_the_results": {"notes": ["Within 1.5 eV of the Fermi level the density of states, per eV and atom and averaged over about 0.1 eV, is highest (0.84) at −0.25 eV. It stays above half of that from −0.72 to +0.18 eV. Within 1.5 eV of the Fermi level it is lowest (0.20) at the upper end of that range.", "The remaining notes are on the crystal's structure and ground state.", "Only estimates put some other structures of this formula higher, so one may still be lower. They rest partly on a stored DFT result in VASP's r²SCAN, shifted by a fit to the scale of our DFT code's r²SCAN, and partly on a structure that a learned potential relaxed, and DFT didn't."]}, "run_times": {"this_property": ["Our DFT code, r²SCAN single point with density of states, 2 runs (6 atoms, 9×9×9 k-mesh, 17×17×17 k-mesh for the density of states): 54 s each on 16 vCPUs (AMD EPYC).", "Of these, the runs added for the analysis of the shells (methods run: r²SCAN) used 14 vCPU-minutes.", "Of these, the runs added for the analysis of the Fermi level (methods run: r²SCAN) used 14 vCPU-minutes.", "A calculation may also rest on runs that weren't added for it."]}}